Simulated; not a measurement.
{"material": "amorphous Si₀.₇Al₀.₃O₁.₈₅ on 4H-SiC", "family": "amorphous insulators on GaN and silicon carbide", "design": {"channel": "4H-SiC", "host": "Si", "guest": "Al", "share": 0.3, "nitrogen": 0}, "what": "one periodic stack of amorphous Si₀.₇Al₀.₃O₁.₈₅ and 4H-SiC(0001), with two interfaces", "formula": "Al12C120H24O86Si148", "method": "Quenched from the melt with the learned potential PET-MAD, and partly relaxed in r²SCAN with the channel's inner planes held. The barriers use this stack's line-up, HSE06 edges for the channel, and dielectric-dependent PBE0 edges for the vibrating glass. The channel is two mirrored halves, whose backs are capped with hydrogen and face each other across a gap.", "check_against_measurements": {"summary": "Barriers for holes were compared with 18 photoemission values from three groups, mostly of simple oxides on GaN. A change of insulator within one group's values was 0.63 eV off, against 1.03 eV for predicting no change, but among the metal oxides alone it was hardly better than predicting no change. Barriers for electrons failed the same check (1.6 eV off, no better than no change), and oxynitrides, the interface's own dipole and the other properties are unchecked.", "properties": {"barrier for holes": {"bar": "missed, with an error in a change of 0.63 eV, where 0.5 was allowed and predicting no change gives 1.03", "least_change_taken_as_resolved": "0.65 eV"}}, "failed": {"barrier for electrons": "an error in a change of 1.63 eV, against a bar of 0.50 and 1.60 for predicting no change"}}, "known_limit": "Against 12 measured cases on GaN and SiC, ten of this method's conduction edges were within about 0.8 eV, as often high as low. MgO's was about 3 eV too low, and that of an oxide of Al and Ti 1.5 eV too high. So a change in the barrier for electrons between insulators was no better than predicting none.", "caveats": ["By our own rule, a cell is partly crystallised if its cations' strongest Bragg peak is over half a perfect crystal's. Glassy ones have 0.15 to 0.4 of it, and some lie between.", "The hybrid's gaps of these glasses can miss those of real films by about 2 eV either way. Silica's is 9.9 eV against a measured 8.9 (Afanas'ev and Stesmans, 2000), and MgO's barriers on GaN are 2.3 eV for holes and 0.1 for electrons, against a measured 1.2 and 2.8 (Supardan and colleagues, 2019)."], "against_photoemission": "This very pair wasn't compared. In the check's SiO₂ on 4H-SiC, the insulator's conduction edge over the channel's valence edge is 0.13 eV above one group's measured value, and the barrier for holes is 0.88 eV above one group's measured value. This design may miss by another amount.", "quench_ps": 13.8, "partly_crystallised": false, "strongest_bragg_peak_of_the_cations": 0.221, "barriers_ev": {"electrons": 2.826, "holes": 2.975}, "r2scan_gap_at_one_k_point_ev": 3.125, "largest_force_left_ev_angstrom": 0.082, "structure_from_learned_potential": {"lattice_angstrom": [[9.228, 5.328, 0.0], [-9.228, 5.328, 0.0], [0.0, 0.0, 45.844]], "sites_fractional": [["Si", 0.9994, 0.4944, 0.5975], ["Si", 0.1618, 0.8289, 0.5975], ["Si", 0.0089, 0.0068, 0.5975], ["Si", 0.1711, 0.3345, 0.5962], ["Si", 0.3291, 0.6654, 0.5969], ["Si", 0.3341, 0.1614, 0.6001], ["Si", 0.4973, 0.5061, 0.5988], ["Si", 0.6727, 0.8417, 0.598], ["Si", 0.5016, 0.0062, 0.5979], ["Si", 0.6761, 0.3434, 0.5993], ["Si", 0.8385, 0.6747, 0.5962], ["Si", 0.834, 0.1672, 0.597], ["C", 0.1641, 0.6643, 0.5837], ["C", 0.3311, 0.9967, 0.5841], ["C", 0.1733, 0.1697, 0.5839], ["C", 0.3351, 0.5027, 0.5827], ["C", 0.5018, 0.8355, 0.5855], ["C", 0.5023, 0.3374, 0.5874], ["C", 0.6665, 0.6701, 0.5854], ["C", 0.8376, 0.0025, 0.584], ["C", 0.6702, 0.1733, 0.5841], ["C", 0.8382, 0.5061, 0.5837], ["C", 0.0027, 0.839, 0.5828], ["C", 0.0018, 0.3309, 0.5835], ["Si", 0.1659, 0.6662, 0.5427], ["Si", 0.3325, 0.9993, 0.5431], ["Si", 0.1681, 0.1669, 0.5429], ["Si", 0.3338, 0.5002, 0.5423], ["Si", 0.5003, 0.8337, 0.5433], ["Si", 0.5001, 0.3339, 0.5441], ["Si", 0.6659, 0.667, 0.543], ["Si", 0.834, 0.0002, 0.5427], ["Si", 0.6673, 0.1684, 0.543], ["Si", 0.8343, 0.5008, 0.5427], ["Si", 0.0009, 0.8347, 0.5423], ["Si", 0.0001, 0.3327, 0.5425], ["C", 0.1667, 0.5, 0.5292], ["C", 0.3333, 0.8333, 0.5292], ["C", 0.1667, 1.0, 0.5292], ["C", 0.3333, 0.3333, 0.5292], ["C", 0.5, 0.6667, 0.5292], ["C", 0.5, 0.1667, 0.5292], ["C", 0.6667, 0.5, 0.5292], ["C", 0.8333, 0.8333, 0.5292], ["C", 0.6667, 1.0, 0.5292], ["C", 0.8333, 0.3333, 0.5292], ["C", 0.0, 0.6667, 0.5292], ["C", 0.0, 0.1667, 0.5292], ["Si", 0.1667, 0.5, 0.4879], ["Si", 0.3333, 0.8333, 0.4879], ["Si", 0.1667, 1.0, 0.4879], ["Si", 0.3333, 0.3333, 0.4879], ["Si", 0.5, 0.6667, 0.4879], ["Si", 0.5, 0.1667, 0.4879], ["Si", 0.6667, 0.5, 0.4879], ["Si", 0.8333, 0.8333, 0.4879], ["Si", 0.6667, 1.0, 0.4879], ["Si", 0.8333, 0.3333, 0.4879], ["Si", 0.0, 0.6667, 0.4879], ["Si", 0.0, 0.1667, 0.4879], ["C", 0.1667, 0.6667, 0.4742], ["C", 0.3333, 0.0, 0.4742], ["C", 0.1667, 0.1667, 0.4742], ["C", 0.3333, 0.5, 0.4742], ["C", 0.5, 0.8333, 0.4742], ["C", 0.5, 0.3333, 0.4742], ["C", 0.6667, 0.6667, 0.4742], ["C", 0.8333, 0.0, 0.4742], ["C", 0.6667, 0.1667, 0.4742], ["C", 0.8333, 0.5, 0.4742], ["C", 0.0, 0.8333, 0.4742], ["C", 0.0, 0.3333, 0.4742], ["Si", 0.1667, 0.6667, 0.433], ["Si", 0.3333, 0.0, 0.433], ["Si", 0.1667, 0.1667, 0.433], ["Si", 0.3333, 0.5, 0.433], ["Si", 0.5, 0.8333, 0.433], ["Si", 0.5, 0.3333, 0.433], ["Si", 0.6667, 0.6667, 0.433], ["Si", 0.8333, 0.0, 0.433], ["Si", 0.6667, 0.1667, 0.433], ["Si", 0.8333, 0.5, 0.433], ["Si", 0.0, 0.8333, 0.433], ["Si", 0.0, 0.3333, 0.433], ["C", 1.0, 0.5, 0.4194], ["C", 0.1667, 0.8333, 0.4194], ["C", 0.0, 0.0, 0.4194], ["C", 0.1667, 0.3333, 0.4194], ["C", 0.3333, 0.6667, 0.4194], ["C", 0.3333, 0.1667, 0.4194], ["C", 0.5, 0.5, 0.4194], ["C", 0.6667, 0.8333, 0.4194], ["C", 0.5, 1.0, 0.4194], ["C", 0.6667, 0.3333, 0.4194], ["C", 0.8333, 0.6667, 0.4194], ["C", 0.8333, 0.1667, 0.4194], ["Si", 1.0, 0.5, 0.3781], ["Si", 0.1667, 0.8333, 0.3781], ["Si", 0.0, 0.0, 0.3781], ["Si", 0.1667, 0.3333, 0.3781], ["Si", 0.3333, 0.6667, 0.3781], ["Si", 0.3333, 0.1667, 0.3781], ["Si", 0.5, 0.5, 0.3781], ["Si", 0.6667, 0.8333, 0.3781], ["Si", 0.5, 1.0, 0.3781], ["Si", 0.6667, 0.3333, 0.3781], ["Si", 0.8333, 0.6667, 0.3781], ["Si", 0.8333, 0.1667, 0.3781], ["C", 0.1667, 0.6667, 0.3643], ["C", 0.3333, 0.0, 0.3643], ["C", 0.1667, 0.1667, 0.3643], ["C", 0.3333, 0.5, 0.3643], ["C", 0.5, 0.8333, 0.3643], ["C", 0.5, 0.3333, 0.3643], ["C", 0.6667, 0.6667, 0.3643], ["C", 0.8333, 0.0, 0.3643], ["C", 0.6667, 0.1667, 0.3643], ["C", 0.8333, 0.5, 0.3643], ["C", 0.0, 0.8333, 0.3643], ["C", 0.0, 0.3333, 0.3643], ["H", 0.1667, 0.6667, 0.341], ["H", 0.3333, 0.0, 0.341], ["H", 0.1667, 0.1667, 0.341], ["H", 0.3333, 0.5, 0.341], ["H", 0.5, 0.8333, 0.341], ["H", 0.5, 0.3333, 0.341], ["H", 0.6667, 0.6667, 0.341], ["H", 0.8333, 0.0, 0.341], ["H", 0.6667, 0.1667, 0.341], ["H", 0.8333, 0.5, 0.341], ["H", 0.0, 0.8333, 0.341], ["H", 0.0, 0.3333, 0.341], ["Si", 0.9933, 0.5041, 0.0015], ["Si", 0.1647, 0.8363, 0.0037], ["Si", 0.9971, 0.0008, 0.0004], ["Si", 0.1612, 0.3495, 0.9957], ["Si", 0.328, 0.6719, 0.9987], ["Si", 0.3281, 0.1746, 0.9986], ["Si", 0.5013, 0.5054, 0.9992], ["Si", 0.6649, 0.8332, 0.9982], ["Si", 0.4989, 0.0074, 0.9995], ["Si", 0.6599, 0.3334, 0.0002], ["Si", 0.8284, 0.6708, 0.0024], ["Si", 0.8273, 0.1632, 0.9998], ["C", 0.1637, 0.668, 0.0152], ["C", 0.3323, 0.0072, 0.0134], ["C", 0.1612, 0.1755, 0.0111], ["C", 0.3313, 0.505, 0.0117], ["C", 0.4978, 0.8375, 0.0114], ["C", 0.4958, 0.336, 0.0136], ["C", 0.6637, 0.6701, 0.0147], ["C", 0.8301, 0.9992, 0.0133], ["C", 0.6651, 0.1696, 0.014], ["C", 0.8262, 0.5016, 0.0135], ["C", 0.9967, 0.8357, 0.0158], ["C", 0.9937, 0.3348, 0.0127], ["Si", 0.1667, 0.6665, 0.0556], ["Si", 0.3339, 0.0021, 0.0549], ["Si", 0.1659, 0.1694, 0.0539], ["Si", 0.3326, 0.5004, 0.0539], ["Si", 0.4996, 0.8338, 0.054], ["Si", 0.499, 0.3336, 0.0547], ["Si", 0.666, 0.6674, 0.0553], ["Si", 0.8326, 0.9994, 0.0547], ["Si", 0.6665, 0.1671, 0.055], ["Si", 0.8319, 0.5, 0.0552], ["Si", 0.9991, 0.8337, 0.056], ["Si", 0.9994, 0.3331, 0.0544], ["C", 0.1667, 0.5, 0.0685], ["C", 0.3333, 0.8333, 0.0685], ["C", 0.1667, 1.0, 0.0685], ["C", 0.3333, 0.3333, 0.0685], ["C", 0.5, 0.6667, 0.0685], ["C", 0.5, 0.1667, 0.0685], ["C", 0.6667, 0.5, 0.0685], ["C", 0.8333, 0.8333, 0.0685], ["C", 0.6667, 1.0, 0.0685], ["C", 0.8333, 0.3333, 0.0685], ["C", 0.0, 0.6667, 0.0685], ["C", 0.0, 0.1667, 0.0685], ["Si", 0.1667, 0.5, 0.1098], ["Si", 0.3333, 0.8333, 0.1098], ["Si", 0.1667, 1.0, 0.1098], ["Si", 0.3333, 0.3333, 0.1098], ["Si", 0.5, 0.6667, 0.1098], ["Si", 0.5, 0.1667, 0.1098], ["Si", 0.6667, 0.5, 0.1098], ["Si", 0.8333, 0.8333, 0.1098], ["Si", 0.6667, 1.0, 0.1098], ["Si", 0.8333, 0.3333, 0.1098], ["Si", 0.0, 0.6667, 0.1098], ["Si", 0.0, 0.1667, 0.1098], ["C", 0.1667, 0.6667, 0.1236], ["C", 0.3333, 0.0, 0.1236], ["C", 0.1667, 0.1667, 0.1236], ["C", 0.3333, 0.5, 0.1236], ["C", 0.5, 0.8333, 0.1236], ["C", 0.5, 0.3333, 0.1236], ["C", 0.6667, 0.6667, 0.1236], ["C", 0.8333, 0.0, 0.1236], ["C", 0.6667, 0.1667, 0.1236], ["C", 0.8333, 0.5, 0.1236], ["C", 0.0, 0.8333, 0.1236], ["C", 0.0, 0.3333, 0.1236], ["Si", 0.1667, 0.6667, 0.1648], ["Si", 0.3333, 0.0, 0.1648], ["Si", 0.1667, 0.1667, 0.1648], ["Si", 0.3333, 0.5, 0.1648], ["Si", 0.5, 0.8333, 0.1648], ["Si", 0.5, 0.3333, 0.1648], ["Si", 0.6667, 0.6667, 0.1648], ["Si", 0.8333, 0.0, 0.1648], ["Si", 0.6667, 0.1667, 0.1648], ["Si", 0.8333, 0.5, 0.1648], ["Si", 0.0, 0.8333, 0.1648], ["Si", 0.0, 0.3333, 0.1648], ["C", 1.0, 0.5, 0.1784], ["C", 0.1667, 0.8333, 0.1784], ["C", 0.0, 0.0, 0.1784], ["C", 0.1667, 0.3333, 0.1784], ["C", 0.3333, 0.6667, 0.1784], ["C", 0.3333, 0.1667, 0.1784], ["C", 0.5, 0.5, 0.1784], ["C", 0.6667, 0.8333, 0.1784], ["C", 0.5, 1.0, 0.1784], ["C", 0.6667, 0.3333, 0.1784], ["C", 0.8333, 0.6667, 0.1784], ["C", 0.8333, 0.1667, 0.1784], ["Si", 1.0, 0.5, 0.2197], ["Si", 0.1667, 0.8333, 0.2197], ["Si", 0.0, 0.0, 0.2197], ["Si", 0.1667, 0.3333, 0.2197], ["Si", 0.3333, 0.6667, 0.2197], ["Si", 0.3333, 0.1667, 0.2197], ["Si", 0.5, 0.5, 0.2197], ["Si", 0.6667, 0.8333, 0.2197], ["Si", 0.5, 1.0, 0.2197], ["Si", 0.6667, 0.3333, 0.2197], ["Si", 0.8333, 0.6667, 0.2197], ["Si", 0.8333, 0.1667, 0.2197], ["C", 0.1667, 0.6667, 0.2334], ["C", 0.3333, 0.0, 0.2334], ["C", 0.1667, 0.1667, 0.2334], ["C", 0.3333, 0.5, 0.2334], ["C", 0.5, 0.8333, 0.2334], ["C", 0.5, 0.3333, 0.2334], ["C", 0.6667, 0.6667, 0.2334], ["C", 0.8333, 0.0, 0.2334], ["C", 0.6667, 0.1667, 0.2334], ["C", 0.8333, 0.5, 0.2334], ["C", 0.0, 0.8333, 0.2334], ["C", 0.0, 0.3333, 0.2334], ["H", 0.1667, 0.6667, 0.2568], ["H", 0.3333, 0.0, 0.2568], ["H", 0.1667, 0.1667, 0.2568], ["H", 0.3333, 0.5, 0.2568], ["H", 0.5, 0.8333, 0.2568], ["H", 0.5, 0.3333, 0.2568], ["H", 0.6667, 0.6667, 0.2568], ["H", 0.8333, 0.0, 0.2568], ["H", 0.6667, 0.1667, 0.2568], ["H", 0.8333, 0.5, 0.2568], ["H", 0.0, 0.8333, 0.2568], ["H", 0.0, 0.3333, 0.2568], ["Al", 0.6556, 0.667, 0.9444], ["Al", 0.0111, 0.1452, 0.8337], ["O", 0.314, 0.6278, 0.7427], ["O", 0.5043, 0.8787, 0.7254], ["O", 0.6776, 0.9678, 0.9093], ["O", 0.6532, 0.0169, 0.6801], ["O", 0.0986, 0.8606, 0.8241], ["O", 0.317, 0.5249, 0.8077], ["O", 0.6505, 0.4067, 0.8835], ["O", 0.1414, 0.1364, 0.8123], ["Si", 0.3232, 0.5004, 0.8428], ["Si", 0.5732, 0.1779, 0.9435], ["O", 0.1528, 0.4281, 0.853], ["Si", 0.061, 0.7024, 0.8993], ["O", 0.6209, 0.1827, 0.7313], ["O", 0.7719, 0.8031, 0.7906], ["Si", 0.7242, 0.3546, 0.86], ["O", 0.297, 0.6689, 0.9631], ["O", 0.4785, 0.5389, 0.6361], ["O", 0.7027, 0.1933, 0.9211], ["O", 0.4698, 0.9728, 0.7678], ["Al", 0.2216, 0.5389, 0.7777], ["O", 0.9535, 0.1567, 0.9182], ["O", 0.3071, 0.8127, 0.8304], ["O", 0.0021, 0.7791, 0.7706], ["O", 0.2733, 0.4815, 0.6821], ["O", 0.2329, 0.8554, 0.736], ["Si", 0.6688, 0.5873, 0.7142], ["O", 0.806, 0.348, 0.7824], ["O", 0.6704, 0.819, 0.9629], ["O", 0.8022, 0.3224, 0.6839], ["Si", 0.4913, 0.8825, 0.6888], ["O", 0.0173, 0.8663, 0.6765], ["O", 0.3606, 0.1671, 0.7306], ["O", 0.7035, 0.4094, 0.8287], ["O", 0.8396, 0.6927, 0.9653], ["O", 0.847, 0.699, 0.6314], ["Al", 0.5222, 0.4604, 0.8876], ["O", 0.1925, 0.3495, 0.6317], ["O", 0.3964, 0.3638, 0.9149], ["O", 0.2561, 0.0157, 0.781], ["Si", 0.9841, 0.7398, 0.6538], ["O", 0.7246, 0.7223, 0.8476], ["O", 0.8934, 0.029, 0.677], ["O", 0.2236, 0.3181, 0.731], ["O", 0.4163, 0.4354, 0.856], ["Si", 0.0248, 0.0781, 0.898], ["O", 0.239, 0.7195, 0.7796], ["O", 0.6914, 0.4474, 0.7161], ["Si", 0.0059, 0.8292, 0.9547], ["O", 0.3702, 0.9208, 0.6805], ["O", 0.9977, 0.9717, 0.9647], ["O", 0.3278, 0.1904, 0.9634], ["Si", 0.7678, 0.0236, 0.6569], ["O", 0.7827, 0.7145, 0.7363], ["O", 0.8109, 0.1364, 0.9646], ["O", 0.3935, 0.6577, 0.8602], ["O", 0.0177, 0.7864, 0.9228], ["Si", 0.0117, 0.422, 0.8389], ["Al", 0.134, 0.7327, 0.808], ["Al", 0.639, 0.0431, 0.7477], ["O", 0.9988, 0.5174, 0.966], ["O", 0.7103, 0.3734, 0.6344], ["Al", 0.8127, 0.7347, 0.8807], ["O", 0.6933, 0.8608, 0.6359], ["O", 0.0762, 0.165, 0.8683], ["O", 0.1687, 0.0961, 0.9154], ["Si", 0.0388, 0.0236, 0.6685], ["O", 0.5283, 0.521, 0.9646], ["O", 0.5783, 0.8392, 0.8211], ["Si", 0.6545, 0.292, 0.7029], ["O", 0.9067, 0.9113, 0.8939], ["O", 0.1524, 0.3951, 0.9604], ["O", 0.3031, 0.6364, 0.632], ["O", 0.6478, 0.32, 0.9643], ["O", 0.4903, 0.7416, 0.6766], ["O", 0.8262, 0.1501, 0.6328], ["Si", 0.9058, 0.2761, 0.7807], ["Al", 0.6169, 0.0646, 0.8881], ["O", 0.5099, 0.0225, 0.6323], ["Si", 0.4502, 0.8034, 0.8429], ["Al", 0.4489, 0.1371, 0.7589], ["Si", 0.1394, 0.9148, 0.7536], ["O", 0.8447, 0.9969, 0.8318], ["O", 0.6528, 0.1814, 0.8605], ["Si", 0.8207, 0.7122, 0.7701], ["O", 0.1162, 0.5971, 0.9163], ["O", 0.2028, 0.8346, 0.883], ["Al", 0.605, 0.6947, 0.6597], ["O", 0.9815, 0.4572, 0.6325], ["O", 0.1475, 0.8336, 0.9686], ["Si", 0.3056, 0.9219, 0.8567], ["O", 0.8973, 0.4007, 0.8635], ["O", 0.0275, 0.0228, 0.6327], ["O", 0.1761, 0.1424, 0.6863], ["O", 0.5098, 0.0326, 0.9639], ["Si", 0.3285, 0.2054, 0.9275], ["O", 0.328, 0.0685, 0.8415], ["O", 0.9319, 0.5906, 0.6707], ["O", 0.3308, 0.137, 0.6347], ["Si", 0.2171, 0.1711, 0.7217], ["Si", 0.6898, 0.3909, 0.7942], ["Si", 0.3003, 0.4995, 0.6487], ["Si", 0.3471, 0.8076, 0.75], ["Si", 0.1436, 0.5427, 0.9485], ["O", 0.9252, 0.6524, 0.8781], ["Si", 0.7933, 0.0994, 0.9299], ["O", 0.4464, 0.1477, 0.9202], ["O", 0.707, 0.6561, 0.6817], ["O", 0.5313, 0.271, 0.7843], ["Si", 0.8536, 0.4299, 0.6561], ["O", 0.4631, 0.9271, 0.8681], ["O", 0.1275, 0.7985, 0.6325], ["Al", 0.3301, 0.4958, 0.7186], ["O", 0.5255, 0.2263, 0.6802], ["O", 0.5079, 0.5446, 0.7222], ["O", 0.6578, 0.6373, 0.9067], ["O", 0.0453, 0.5542, 0.8177], ["Al", 0.4234, 0.0778, 0.6586], ["O", 0.742, 0.5496, 0.7812], ["O", 0.0895, 0.0154, 0.737], ["O", 0.0608, 0.3875, 0.7676], ["Si", 0.7347, 0.8355, 0.8234], ["O", 0.8062, 0.1184, 0.7655], ["O", 0.9537, 0.2714, 0.8171], ["Si", 0.204, 0.0309, 0.8153]]}, "structure_after_r2scan": {"lattice_angstrom": [[9.228, 5.328, 0.0], [-9.228, 5.328, 0.0], [0.0, 0.0, 45.844]], "sites_fractional": [["Si", 0.9987, 0.4914, 0.5974], ["Si", 0.1609, 0.8256, 0.5977], ["Si", 0.0088, 0.004, 0.5976], ["Si", 0.1708, 0.3319, 0.5964], ["Si", 0.3286, 0.6624, 0.5972], ["Si", 0.3343, 0.1586, 0.6004], ["Si", 0.4969, 0.5027, 0.5985], ["Si", 0.6725, 0.8386, 0.5979], ["Si", 0.5014, 0.0027, 0.598], ["Si", 0.6751, 0.34, 0.5994], ["Si", 0.8376, 0.6713, 0.5962], ["Si", 0.8335, 0.164, 0.5972], ["C", 0.1641, 0.662, 0.5839], ["C", 0.3309, 0.9938, 0.5842], ["C", 0.1731, 0.1674, 0.5841], ["C", 0.3348, 0.5004, 0.5828], ["C", 0.5015, 0.8326, 0.5857], ["C", 0.5018, 0.3346, 0.5874], ["C", 0.6663, 0.6676, 0.5854], ["C", 0.8376, 1.0, 0.5841], ["C", 0.6698, 0.1705, 0.5843], ["C", 0.8374, 0.5033, 0.5837], ["C", 0.0021, 0.8361, 0.583], ["C", 0.0015, 0.3283, 0.5836], ["Si", 0.1659, 0.6658, 0.5428], ["Si", 0.3322, 0.9986, 0.5433], ["Si", 0.1682, 0.1665, 0.543], ["Si", 0.3337, 0.4999, 0.5424], ["Si", 0.5001, 0.8331, 0.5434], ["Si", 0.5, 0.3333, 0.5441], ["Si", 0.666, 0.6666, 0.5431], ["Si", 0.8341, 0.9999, 0.5428], ["Si", 0.6673, 0.168, 0.5432], ["Si", 0.8343, 0.5004, 0.5428], ["Si", 0.0009, 0.8343, 0.5425], ["Si", 0.0, 0.3321, 0.5427], ["C", 0.1667, 0.5, 0.5292], ["C", 0.3333, 0.8333, 0.5292], ["C", 0.1667, 1.0, 0.5292], ["C", 0.3333, 0.3333, 0.5292], ["C", 0.5, 0.6667, 0.5292], ["C", 0.5, 0.1667, 0.5292], ["C", 0.6667, 0.5, 0.5292], ["C", 0.8333, 0.8333, 0.5292], ["C", 0.6667, 1.0, 0.5292], ["C", 0.8333, 0.3333, 0.5292], ["C", 0.0, 0.6667, 0.5292], ["C", 0.0, 0.1667, 0.5292], ["Si", 0.1667, 0.5, 0.4879], ["Si", 0.3333, 0.8333, 0.4879], ["Si", 0.1667, 1.0, 0.4879], ["Si", 0.3333, 0.3333, 0.4879], ["Si", 0.5, 0.6667, 0.4879], ["Si", 0.5, 0.1667, 0.4879], ["Si", 0.6667, 0.5, 0.4879], ["Si", 0.8333, 0.8333, 0.4879], ["Si", 0.6667, 1.0, 0.4879], ["Si", 0.8333, 0.3333, 0.4879], ["Si", 0.0, 0.6667, 0.4879], ["Si", 0.0, 0.1667, 0.4879], ["C", 0.1667, 0.6667, 0.4742], ["C", 0.3333, 0.0, 0.4742], ["C", 0.1667, 0.1667, 0.4742], ["C", 0.3333, 0.5, 0.4742], ["C", 0.5, 0.8333, 0.4742], ["C", 0.5, 0.3333, 0.4742], ["C", 0.6667, 0.6667, 0.4742], ["C", 0.8333, 0.0, 0.4742], ["C", 0.6667, 0.1667, 0.4742], ["C", 0.8333, 0.5, 0.4742], ["C", 0.0, 0.8333, 0.4742], ["C", 0.0, 0.3333, 0.4742], ["Si", 0.1667, 0.6667, 0.433], ["Si", 0.3333, 0.0, 0.433], ["Si", 0.1667, 0.1667, 0.433], ["Si", 0.3333, 0.5, 0.433], ["Si", 0.5, 0.8333, 0.433], ["Si", 0.5, 0.3333, 0.433], ["Si", 0.6667, 0.6667, 0.433], ["Si", 0.8333, 0.0, 0.433], ["Si", 0.6667, 0.1667, 0.433], ["Si", 0.8333, 0.5, 0.433], ["Si", 0.0, 0.8333, 0.433], ["Si", 0.0, 0.3333, 0.433], ["C", 1.0, 0.5, 0.4194], ["C", 0.1667, 0.8333, 0.4194], ["C", 0.0, 0.0, 0.4194], ["C", 0.1667, 0.3333, 0.4194], ["C", 0.3333, 0.6667, 0.4194], ["C", 0.3333, 0.1667, 0.4194], ["C", 0.5, 0.5, 0.4194], ["C", 0.6667, 0.8333, 0.4194], ["C", 0.5, 1.0, 0.4194], ["C", 0.6667, 0.3333, 0.4194], ["C", 0.8333, 0.6667, 0.4194], ["C", 0.8333, 0.1667, 0.4194], ["Si", 1.0, 0.5, 0.3781], ["Si", 0.1667, 0.8333, 0.3781], ["Si", 0.0, 0.0, 0.3781], ["Si", 0.1667, 0.3333, 0.3781], ["Si", 0.3333, 0.6667, 0.3781], ["Si", 0.3333, 0.1667, 0.3781], ["Si", 0.5, 0.5, 0.3781], ["Si", 0.6667, 0.8333, 0.3781], ["Si", 0.5, 1.0, 0.3781], ["Si", 0.6667, 0.3333, 0.3781], ["Si", 0.8333, 0.6667, 0.3781], ["Si", 0.8333, 0.1667, 0.3781], ["C", 0.1667, 0.6667, 0.3643], ["C", 0.3333, 0.0, 0.3643], ["C", 0.1667, 0.1667, 0.3643], ["C", 0.3333, 0.5, 0.3643], ["C", 0.5, 0.8333, 0.3643], ["C", 0.5, 0.3333, 0.3643], ["C", 0.6667, 0.6667, 0.3643], ["C", 0.8333, 0.0, 0.3643], ["C", 0.6667, 0.1667, 0.3643], ["C", 0.8333, 0.5, 0.3643], ["C", 0.0, 0.8333, 0.3643], ["C", 0.0, 0.3333, 0.3643], ["H", 0.1667, 0.6667, 0.341], ["H", 0.3333, 0.0, 0.341], ["H", 0.1667, 0.1667, 0.341], ["H", 0.3333, 0.5, 0.341], ["H", 0.5, 0.8333, 0.341], ["H", 0.5, 0.3333, 0.341], ["H", 0.6667, 0.6667, 0.341], ["H", 0.8333, 0.0, 0.341], ["H", 0.6667, 0.1667, 0.341], ["H", 0.8333, 0.5, 0.341], ["H", 0.0, 0.8333, 0.341], ["H", 0.0, 0.3333, 0.341], ["Si", 0.9952, 0.5013, 0.0014], ["Si", 0.1659, 0.8337, 0.0037], ["Si", 0.9977, 0.9969, 0.0], ["Si", 0.1626, 0.3446, 0.9963], ["Si", 0.3286, 0.6681, 0.9991], ["Si", 0.3294, 0.1708, 0.9988], ["Si", 0.5018, 0.5021, 0.9993], ["Si", 0.6653, 0.8297, 0.9983], ["Si", 0.5002, 0.0037, 0.9998], ["Si", 0.661, 0.3296, 1.0], ["Si", 0.8291, 0.6675, 0.0025], ["Si", 0.8296, 0.1608, 0.0001], ["C", 0.1646, 0.6661, 0.0152], ["C", 0.3335, 0.0043, 0.0135], ["C", 0.1621, 0.1716, 0.011], ["C", 0.3325, 0.502, 0.0121], ["C", 0.4985, 0.8343, 0.0116], ["C", 0.497, 0.333, 0.0134], ["C", 0.6644, 0.6671, 0.0148], ["C", 0.8312, 0.9963, 0.0133], ["C", 0.6667, 0.1669, 0.014], ["C", 0.8274, 0.4986, 0.0133], ["C", 0.9976, 0.8328, 0.0158], ["C", 0.995, 0.3323, 0.013], ["Si", 0.1667, 0.6662, 0.0556], ["Si", 0.3341, 0.0015, 0.0548], ["Si", 0.1657, 0.1685, 0.0538], ["Si", 0.3329, 0.4999, 0.054], ["Si", 0.4997, 0.8331, 0.054], ["Si", 0.4993, 0.3331, 0.0546], ["Si", 0.6662, 0.6669, 0.0553], ["Si", 0.8328, 0.9988, 0.0546], ["Si", 0.6668, 0.1667, 0.0549], ["Si", 0.8318, 0.4992, 0.055], ["Si", 0.999, 0.8332, 0.0559], ["Si", 0.9994, 0.3326, 0.0545], ["C", 0.1667, 0.5, 0.0685], ["C", 0.3333, 0.8333, 0.0685], ["C", 0.1667, 1.0, 0.0685], ["C", 0.3333, 0.3333, 0.0685], ["C", 0.5, 0.6667, 0.0685], ["C", 0.5, 0.1667, 0.0685], ["C", 0.6667, 0.5, 0.0685], ["C", 0.8333, 0.8333, 0.0685], ["C", 0.6667, 1.0, 0.0685], ["C", 0.8333, 0.3333, 0.0685], ["C", 0.0, 0.6667, 0.0685], ["C", 0.0, 0.1667, 0.0685], ["Si", 0.1667, 0.5, 0.1098], ["Si", 0.3333, 0.8333, 0.1098], ["Si", 0.1667, 1.0, 0.1098], ["Si", 0.3333, 0.3333, 0.1098], ["Si", 0.5, 0.6667, 0.1098], ["Si", 0.5, 0.1667, 0.1098], ["Si", 0.6667, 0.5, 0.1098], ["Si", 0.8333, 0.8333, 0.1098], ["Si", 0.6667, 1.0, 0.1098], ["Si", 0.8333, 0.3333, 0.1098], ["Si", 0.0, 0.6667, 0.1098], ["Si", 0.0, 0.1667, 0.1098], ["C", 0.1667, 0.6667, 0.1236], ["C", 0.3333, 0.0, 0.1236], ["C", 0.1667, 0.1667, 0.1236], ["C", 0.3333, 0.5, 0.1236], ["C", 0.5, 0.8333, 0.1236], ["C", 0.5, 0.3333, 0.1236], ["C", 0.6667, 0.6667, 0.1236], ["C", 0.8333, 0.0, 0.1236], ["C", 0.6667, 0.1667, 0.1236], ["C", 0.8333, 0.5, 0.1236], ["C", 0.0, 0.8333, 0.1236], ["C", 0.0, 0.3333, 0.1236], ["Si", 0.1667, 0.6667, 0.1648], ["Si", 0.3333, 0.0, 0.1648], ["Si", 0.1667, 0.1667, 0.1648], ["Si", 0.3333, 0.5, 0.1648], ["Si", 0.5, 0.8333, 0.1648], ["Si", 0.5, 0.3333, 0.1648], ["Si", 0.6667, 0.6667, 0.1648], ["Si", 0.8333, 0.0, 0.1648], ["Si", 0.6667, 0.1667, 0.1648], ["Si", 0.8333, 0.5, 0.1648], ["Si", 0.0, 0.8333, 0.1648], ["Si", 0.0, 0.3333, 0.1648], ["C", 1.0, 0.5, 0.1784], ["C", 0.1667, 0.8333, 0.1784], ["C", 0.0, 0.0, 0.1784], ["C", 0.1667, 0.3333, 0.1784], ["C", 0.3333, 0.6667, 0.1784], ["C", 0.3333, 0.1667, 0.1784], ["C", 0.5, 0.5, 0.1784], ["C", 0.6667, 0.8333, 0.1784], ["C", 0.5, 1.0, 0.1784], ["C", 0.6667, 0.3333, 0.1784], ["C", 0.8333, 0.6667, 0.1784], ["C", 0.8333, 0.1667, 0.1784], ["Si", 1.0, 0.5, 0.2197], ["Si", 0.1667, 0.8333, 0.2197], ["Si", 0.0, 0.0, 0.2197], ["Si", 0.1667, 0.3333, 0.2197], ["Si", 0.3333, 0.6667, 0.2197], ["Si", 0.3333, 0.1667, 0.2197], ["Si", 0.5, 0.5, 0.2197], ["Si", 0.6667, 0.8333, 0.2197], ["Si", 0.5, 1.0, 0.2197], ["Si", 0.6667, 0.3333, 0.2197], ["Si", 0.8333, 0.6667, 0.2197], ["Si", 0.8333, 0.1667, 0.2197], ["C", 0.1667, 0.6667, 0.2334], ["C", 0.3333, 0.0, 0.2334], ["C", 0.1667, 0.1667, 0.2334], ["C", 0.3333, 0.5, 0.2334], ["C", 0.5, 0.8333, 0.2334], ["C", 0.5, 0.3333, 0.2334], ["C", 0.6667, 0.6667, 0.2334], ["C", 0.8333, 0.0, 0.2334], ["C", 0.6667, 0.1667, 0.2334], ["C", 0.8333, 0.5, 0.2334], ["C", 0.0, 0.8333, 0.2334], ["C", 0.0, 0.3333, 0.2334], ["H", 0.1667, 0.6667, 0.2568], ["H", 0.3333, 0.0, 0.2568], ["H", 0.1667, 0.1667, 0.2568], ["H", 0.3333, 0.5, 0.2568], ["H", 0.5, 0.8333, 0.2568], ["H", 0.5, 0.3333, 0.2568], ["H", 0.6667, 0.6667, 0.2568], ["H", 0.8333, 0.0, 0.2568], ["H", 0.6667, 0.1667, 0.2568], ["H", 0.8333, 0.5, 0.2568], ["H", 0.0, 0.8333, 0.2568], ["H", 0.0, 0.3333, 0.2568], ["Al", 0.6588, 0.6606, 0.9447], ["Al", 0.0122, 0.1206, 0.8336], ["O", 0.3168, 0.611, 0.7434], ["O", 0.504, 0.8635, 0.7251], ["O", 0.6858, 0.9545, 0.9102], ["O", 0.6536, 0.0065, 0.6804], ["O", 0.1003, 0.8371, 0.8237], ["O", 0.323, 0.5082, 0.8086], ["O", 0.6583, 0.3916, 0.8842], ["O", 0.1438, 0.1127, 0.8128], ["Si", 0.3282, 0.4791, 0.8434], ["Si", 0.5779, 0.1688, 0.9435], ["O", 0.158, 0.4067, 0.8537], ["Si", 0.0662, 0.6886, 0.8998], ["O", 0.6253, 0.1688, 0.7314], ["O", 0.7693, 0.7765, 0.7914], ["Si", 0.7294, 0.3373, 0.8604], ["O", 0.2983, 0.6614, 0.9634], ["O", 0.4789, 0.5343, 0.6358], ["O", 0.7055, 0.1787, 0.9211], ["O", 0.4733, 0.956, 0.768], ["Al", 0.2266, 0.5214, 0.7785], ["O", 0.9588, 0.1425, 0.9188], ["O", 0.3084, 0.7878, 0.8327], ["O", 0.0008, 0.7618, 0.7698], ["O", 0.2756, 0.4724, 0.6824], ["O", 0.2331, 0.834, 0.7363], ["Si", 0.666, 0.5708, 0.7145], ["O", 0.8081, 0.3246, 0.7835], ["O", 0.6714, 0.8132, 0.963], ["O", 0.803, 0.3127, 0.6835], ["Si", 0.4909, 0.8716, 0.6886], ["O", 0.0109, 0.8565, 0.6767], ["O", 0.3634, 0.1511, 0.7315], ["O", 0.7116, 0.3945, 0.8292], ["O", 0.8397, 0.6876, 0.9653], ["O", 0.844, 0.6924, 0.6316], ["Al", 0.5294, 0.4453, 0.888], ["O", 0.1932, 0.3462, 0.6318], ["O", 0.4, 0.3515, 0.9148], ["O", 0.2581, 0.9951, 0.781], ["Si", 0.981, 0.7315, 0.6539], ["O", 0.7281, 0.7018, 0.8488], ["O", 0.8975, 0.0276, 0.6769], ["O", 0.2233, 0.2998, 0.7312], ["O", 0.4239, 0.4155, 0.8561], ["Si", 0.0274, 0.0617, 0.8985], ["O", 0.2458, 0.7033, 0.7808], ["O", 0.6924, 0.4333, 0.7165], ["Si", 0.0068, 0.8225, 0.9543], ["O", 0.37, 0.9106, 0.6804], ["O", 0.9975, 0.9646, 0.9644], ["O", 0.3276, 0.1822, 0.9635], ["Si", 0.7695, 0.0179, 0.6569], ["O", 0.7782, 0.6972, 0.7367], ["O", 0.8182, 0.1337, 0.9648], ["O", 0.3975, 0.6345, 0.862], ["O", 0.0155, 0.7654, 0.9235], ["Si", 0.0162, 0.3983, 0.8394], ["Al", 0.1405, 0.7099, 0.8097], ["Al", 0.6417, 0.0279, 0.7475], ["O", 0.0034, 0.5128, 0.9659], ["O", 0.7076, 0.3678, 0.6346], ["Al", 0.8187, 0.7175, 0.8817], ["O", 0.6954, 0.8556, 0.6361], ["O", 0.0752, 0.1441, 0.8684], ["O", 0.1725, 0.0809, 0.9156], ["Si", 0.0397, 0.0163, 0.6684], ["O", 0.5286, 0.5165, 0.9647], ["O", 0.5787, 0.8144, 0.8223], ["Si", 0.656, 0.2784, 0.7032], ["O", 0.9098, 0.8939, 0.8954], ["O", 0.1543, 0.3865, 0.9609], ["O", 0.3013, 0.6305, 0.6323], ["O", 0.6504, 0.3118, 0.964], ["O", 0.4914, 0.7317, 0.6762], ["O", 0.8252, 0.1449, 0.633], ["Si", 0.9097, 0.2553, 0.781], ["Al", 0.6251, 0.0479, 0.8884], ["O", 0.5104, 0.0164, 0.6324], ["Si", 0.453, 0.7793, 0.8446], ["Al", 0.4496, 0.1188, 0.7597], ["Si", 0.1401, 0.8951, 0.7536], ["O", 0.8456, 0.9739, 0.8319], ["O", 0.6536, 0.163, 0.8609], ["Si", 0.821, 0.6911, 0.77], ["O", 0.1215, 0.5828, 0.9161], ["O", 0.2101, 0.8247, 0.8846], ["Al", 0.6077, 0.6866, 0.6595], ["O", 0.9788, 0.4518, 0.6324], ["O", 0.1494, 0.8316, 0.9686], ["Si", 0.3138, 0.9043, 0.858], ["O", 0.9011, 0.3778, 0.864], ["O", 0.0295, 0.018, 0.6328], ["O", 0.18, 0.1287, 0.6865], ["O", 0.5138, 0.0253, 0.9642], ["Si", 0.3317, 0.1935, 0.9277], ["O", 0.3311, 0.0454, 0.8415], ["O", 0.9295, 0.5827, 0.671], ["O", 0.3331, 0.1325, 0.6349], ["Si", 0.22, 0.1541, 0.7219], ["Si", 0.6938, 0.371, 0.7946], ["Si", 0.3021, 0.4954, 0.6489], ["Si", 0.3496, 0.7898, 0.7504], ["Si", 0.1471, 0.5331, 0.9488], ["O", 0.9334, 0.6378, 0.8778], ["Si", 0.7993, 0.0883, 0.9308], ["O", 0.4493, 0.1367, 0.9206], ["O", 0.7019, 0.6408, 0.6821], ["O", 0.5341, 0.2503, 0.7855], ["Si", 0.8511, 0.4225, 0.656], ["O", 0.4695, 0.9072, 0.8693], ["O", 0.1248, 0.7924, 0.6328], ["Al", 0.3286, 0.4777, 0.7187], ["O", 0.5252, 0.2133, 0.681], ["O", 0.5049, 0.5244, 0.723], ["O", 0.663, 0.6223, 0.9073], ["O", 0.0513, 0.5309, 0.8183], ["Al", 0.4227, 0.0686, 0.6586], ["O", 0.7466, 0.5275, 0.7806], ["O", 0.0932, 0.9982, 0.737], ["O", 0.0654, 0.3697, 0.7685], ["Si", 0.7356, 0.8115, 0.8241], ["O", 0.8098, 0.0991, 0.7651], ["O", 0.9577, 0.2486, 0.8175], ["Si", 0.2062, 0.007, 0.8153]]}, "definitions": "The barrier for holes is the channel's valence edge less the insulator's, and that for electrons is the insulator's conduction edge less the channel's. By our own rule, the glass's valence edge passes over one filled level for every 20 anions, which in oxides usually puts it 0.2 to 0.7 eV under the highest, and with nitrogen can put it further. Its conduction edge passes over up to as many empty levels that are spread over fewer than ten atoms.", "run_times": ["r²SCAN and HSE06 on the channel's crystal (8 atoms): 8 s on 16 vCPUs (Intel Xeon).", "melt, quench and vibrations of the glass with PET-MAD, 6 runs (114 atoms): 998 to 3,211 s each on 4 vCPUs (AMD EPYC, Intel Xeon).", "r²SCAN relaxation of the glass in the DFT code, 6 runs (114 atoms): 89 to 119 s each on 16 vCPUs (AMD EPYC).", "levels of the glass in the DFT code, once with HSE06 and twice with dielectric-dependent PBE0, 6 runs (114 atoms): 182 to 553 s each on 16 vCPUs (AMD EPYC).", "melt and quench of the insulator on the channel with PET-MAD, 10 runs (294 atoms): 1,124 to 1,945 s each on 16 vCPUs (AMD EPYC).", "r²SCAN relaxation of the stack in the DFT code, 10 runs (390 atoms): 142 to 563 s each on 16 vCPUs (AMD EPYC, Intel Xeon)."]}